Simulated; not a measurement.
{"formula": "Na2TlAg3Br6", "space_group": "C2/m", "property": "Bader charges", "method": {"name": "r²SCAN+rVV10, with Bader's analysis of the density", "program": "our DFT code", "known_error": "In our tests on over 100 crystals, our DFT code's and VASP's mean charges of an element differed by 0.01 e in the median, and by about 0.3 e at most, in perchlorates, where our DFT code's match a calculation with all the electrons."}, "notes": ["Sites are numbered by element in the order of the structure's list, and are given only where an element's atoms differ by 0.05 e or more.", "A Bader charge is not an oxidation state: in a salt it's usually smaller, and in an alloy it also counts how the atoms share the space.", "Our own script averages the atoms' charges, and gives any maximum of the density on a bond between two like atoms of a non-metal or metalloid to those atoms.", "The values leave out spin–orbit coupling.", "The remaining notes are on the crystal's structure and ground state.", "r²SCAN+rVV10 puts Cu's and Ag's filled d levels too high, so such a compound's gap is typically 1 to 2 eV too narrow, and can close."], "values": {"mean_charges_e": {"Na": 0.88, "Tl": 0.63, "Ag": 0.53, "Br": -0.66}, "charges_of_unlike_sites_e": {"Br1": -0.72, "Br2": -0.66, "Br3": -0.6}, "mean_basin_volumes_Å3": {"Na": 9.9, "Tl": 29.0, "Ag": 20.5, "Br": 34.1}}, "structure": {"cell": {"a": 18.143, "b": 4.196, "c": 8.48, "beta": 102.5}, "sites": [["Na", "4i", 0.3314, 0, 0.662], ["Tl", "2a", 0, 0, 0], ["Ag", "2c", 0, 0, 0.5], ["Ag", "4i", 0.3362, 0, 0.1696], ["Br", "4i", 0.1657, 0, 0.5855], ["Br", "4i", 0.1785, 0, 0.0879], ["Br", "4i", 0.4961, 0, 0.278]], "relaxed_in": "r²SCAN+rVV10", "starting_structure": "a calculated one from the Alexandria database"}, "ground_state": {"method": "r²SCAN+rVV10", "program": "our DFT code", "energy_above_hull_meV_per_atom": 38, "magnetic_order": "none"}, "run_times": {"this_property": ["Our DFT code, r²SCAN+rVV10 single point with Bader charges (12 atoms, 144 k-points): 14 s on 16 vCPUs (Intel Xeon)."]}}